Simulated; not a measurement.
{"formula": "NaTl2AsF6", "space_group": "Fm-3m", "property": "electric field gradients and quadrupole couplings", "method": {"name": "r²SCAN", "program": "dft", "known_error": "In our tests on 74 crystals, 83 quadrupole couplings of various elements lay typically 10% from the measured ones, and within 25% four times in five, though small ones can be far off."}, "notes": ["The gradients are for atoms at rest. Vzz is the tensor's principal value of largest size.", "Spin–orbit coupling is left out, which can move the gradients at and beside Tl. In our tests it moved some heavy elements' by next to nothing, and Bi's in Bi₂Se₃ by over half.", "The remaining notes are on the crystal's structure and ground state.", "Without spin–orbit coupling, the gap in r²SCAN of a halide of Tl or Pb is typically about 10% too narrow.", "With spin–orbit coupling a gap in r²SCAN is usually too narrow, so it needn't be nearer the real one than the gap without."], "structure": {"cell": {"a": 8.632}, "sites": [["Na", "4a", 0, 0, 0], ["Tl", "8c", 0.25, 0.25, 0.25], ["As", "4b", 0.5, 0.5, 0.5], ["F", "24e", 0.2617, 0, 0]], "relaxed_in": "r²SCAN", "starting_structure": "a calculated one from the Open Quantum Materials Database"}, "values": {"sites": {"Na": {"Vzz_1e21_V_per_m2": 0.0}, "Tl": {"Vzz_1e21_V_per_m2": 0.0}, "As": {"Vzz_1e21_V_per_m2": 0.0}, "F": {"Vzz_1e21_V_per_m2": 6.73, "asymmetry": 0.0, "Vzz_axis": "along ⟨100⟩ (along its bonds to As and Na)"}}}, "ground_state": {"method": "r²SCAN", "program": "dft", "energy_above_hull_meV_per_atom": 53, "magnetic_order": "none"}, "notes_on_the_results": {"notes": ["Among the atoms of F, Vzz lies along 3 different directions.", "By Löwdin's projections, F's p orbital along the axis of Vzz holds 1.79 electrons, and the two across it 1.91 each on average. These counts move charge from anions to cations, so they compare only between sites with like neighbours, and to about 0.03 electron. In our tests an imbalance of under 0.2 electron followed the gradient poorly.", "The remaining notes are on the crystal's structure and ground state.", "The crystal's relaxation began in space group R-3 with 10 atoms in the primitive cell, and ended within 0.03 Å of the higher symmetry of space group Fm-3m."]}, "run_times": {"this_property": ["r²SCAN single point with electric field gradients (10 atoms, 6×6×6 k-mesh): 9 s on 4 vCPUs (AMD EPYC).", "r²SCAN single point (10 atoms, 6×6×6 k-mesh): 15 s on 4 vCPUs (Intel Xeon).", "Together these used 96 vCPU-seconds."]}}